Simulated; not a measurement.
{"formula": "Sr2Ge3O8", "space_group": "C2/m", "property": "point defect", "of": {"defect": "Yb on Sr's site"}, "method": {"name": "r²SCAN supercell at one k-point, searched from several starting structures in PBEsol, corrected for its size, and set against HSE06's band edges", "program": "VASP 6.6.1, with our DFT code for the band edges and the permittivity, and pydefect 0.10.1 for the correction", "known_error": "Levels of a 4f shell weren't checked against measurement, but in r²SCAN Eu's lay 1.1 and 2.9 eV nearer the valence band, in two crystals, than an empirical model of spectra puts them; formation energies were 0.5 eV off for Schottky and Frenkel pairs, nearly all in halides, and a like calculation of neutral oxygen vacancies was 0.8 eV off."}, "notes": ["Charges from +2 to −2 were calculated, in a supercell of 78 atoms whose images lie 9.9 Å apart. There, at one mean-value k-point, away from Γ, VASP relaxed 16 defect structures with PBEsol, and then, with r²SCAN, the best at each charge that the defect held. A relaxation stops, often at its first step in the second functional, once it is predicted to gain under 4 meV more in the first or 8 meV in the second, and that gain is counted. One that runs out of steps may have up to 50 meV left. The size correction (after Kumagai and Oba) uses a static permittivity of 8.1 to 15.4 by axis.", "An electron that might trap itself beside it wasn't sought. Only the nearest neighbours are listed, so longer bonds may be left out.", "The remaining notes are on the crystal's structure and ground state.", "The gap in r²SCAN is typically 20 to 30% too narrow, by our tests."], "caution": "Some of these results are doubtful; see the notes after them.", "structure": {"cell": {"a": 11.768, "b": 5.973, "c": 4.969, "beta": 109.83}, "sites": [["Sr", "4i", 0.2778, 0, 0.8312], ["Ge", "2a", 0, 0, 0], ["Ge", "4h", 0, 0.2639, 0.5], ["O", "4i", 0.0936, 0, 0.3969], ["O", "4i", 0.3983, 0, 0.5256], ["O", "8j", 0.0904, 0.218, 0.8828]], "relaxed_in": "r²SCAN", "starting_structure": "a calculated one from the Alexandria database"}, "values": {"stable_charges": null, "transition_levels": null, "formation_energy_with_fermi_level_at_valence_band_top_eV": null, "formation_energy_with_fermi_level_in_mid_gap_eV": null}, "ground_state": {"method": "r²SCAN", "program": "our DFT code", "energy_above_hull_meV_per_atom": 51, "magnetic_order": "none"}, "notes_on_the_results": {"notes": ["The band edges are HSE06's, by our DFT code, 4.7 eV apart. Aligned by the mean electrostatic potential, HSE06's valence-band top lies 0.86 eV below r²SCAN's, and its conduction-band bottom 0.32 eV above r²SCAN's, whose gap is 3.49 eV with the supercell's settings. Unless it is said below, a deep level stays put while those edges move, so its depth changes by that edge's shift.", "The defect's levels aren't settled, since at a charge of +2 and −1 a run didn't finish or didn't settle.", "The study goes on without counting those runs of the defect, so none of the numbers below is settled. That leaves no calculated state at a charge of +2 and −1, though one there may be stable. It may lie far lower, so any formation energy below may be far too high, and any charge beyond those that were calculated is a guess. As the Fermi level rises through the gap, the defect's charge goes from +1 to 0. (+1/0) lies 3.29 eV above the valence-band top and 1.37 eV below the conduction-band bottom.", "At a charge of 0, it has 6 O at 2.30 to 2.56 Å, where Sr had 6 O at 2.40 to 2.65 Å. At a charge of +1, with one unpaired electron and 91% of the atoms' spin on one Yb, it has 6 O at 2.19 to 2.46 Å, where Sr had 6 O at 2.40 to 2.65 Å.", "Formation energy, not settled: −0.25 eV with the Fermi level in mid-gap (−2.59 eV at the valence-band top and 0.71 eV at the conduction-band bottom), under the conditions of growth that favour the defect most, with chemical potentials, counted from the elements at 0 K, of −5.10 eV for Yb and −4.38 eV for Sr, in equilibrium with elemental Ge, solid SrGeO₃ from the Materials Project, solid SrGe₄O₉ from the Materials Project and solid Yb₂Ge₂O₇ from the Materials Project. Where the energy is below zero, the defect would form until it had moved the Fermi level. These energies put the crystal 51 meV per atom above its competing phases of other formulas, so it is taken as level with them, which narrows the chemical potentials' range or fixes them.", "At a charge of 0 the defect can capture a hole from the valence-band top, which frees 3.29 eV. Its luminescence isn't settled, since its levels aren't, so these numbers are only for information. The atoms then move, by 2.0 amu^½ Å in mass-weighted distance, and give 0.69 eV to phonons, so the emission peaks at 2.60 eV. Of that relaxation, 0.37 eV is the correction for the cell's size, mostly for the ions' polarisation beyond it. The motion and its forces are only those within the cell. By the forces that set off that motion, the phonons' mean energy is 61 meV, and so the Huang–Rhys factor is 11. That makes the band 0.48 eV wide at half its height in the cold, and 0.53 eV at 300 K. The two states' parabolas cross 2.5 eV up, which is the classical barrier to capture without light. Any error in HSE06's gap passes into these energies.", "At a charge of +2, 0 and −1 at least one starting structure didn't settle, or rearranged the whole cell, and is left out. Where Yb has a partly filled d or f shell, its levels are less sure, since r²SCAN misplaces such a shell. Spin–orbit coupling is left out, though it is strong in the f shell of Yb."]}, "run_times": {"this_property": ["Our DFT code, r²SCAN single point (13 atoms, 60 k-points): 10 s on 4 vCPUs (Intel Xeon).", "Our DFT code, HSE06 single point with band energies (13 atoms, 32 k-points, bands at 2 k-points): 39 s on 16 vCPUs (Intel Xeon).", "Our DFT code, r²SCAN single point with band energies (13 atoms, 135 k-points, bands at 4 k-points): 15 s on 4 vCPUs (Intel Xeon).", "Our DFT code, r²SCAN DFPT Γ-point phonons, permittivity and Born charges with their ground state (13 atoms, 60 k-points, further k-points of its own for the field's response): 25 s on 16 vCPUs (AMD EPYC).", "pydefect, finite-size charge corrections, 14 runs: 2 to 4 s each on 4 vCPUs, summing to 31 s.", "Its runs, timed or not, include those on the perfect crystal, and any on an element, but not those behind its hull of competing phases."]}}